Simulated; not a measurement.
{"series": "The ions of Fe(CO)(NO)ₙ, in the gas", "what_changes": "the number of NO ligands, n", "about": "These values are gathered from the members' own records, and the series may have further members that aren't given here. A pair of members is compared in the methods that have both. The methods disagree on it if two put it in opposite orders, each by more than any stated margin, and it's otherwise too close to tell if one is within that margin. Signs are counted likewise. A percentage is null where the mean size is within the margin. Agreement between methods doesn't show that they're right.", "quantities": [{"quantity": "the vertical ionisation energy, in eV", "methods_and_checks": ["Single points in PySCF, in a triple-zeta basis with diffuse functions (quadruple zeta for CCSD(T)), on ωB97X-D3(BJ) structures, with a shared spin–orbit shift and, unless the value is vertical, zero-point energy. A member may never have been made. The check that follows covers only the members that are marked as within it. On 24 measured vertical ionisation energies of transition metals' compounds (d⁰ and d¹⁰ halides and oxides, metallocenes and two carbonyls), ωB97M-V is off by a mean of 0.22 eV (2.3%), which passes the limit of 5% that was set beforehand, as do its trends."], "members": [{"member": "Fe(CO)", "note": "The methods disagree on the spin of Fe(CO): in CCSD(T) the triplet, at the anion's structure, is 0.06 eV below the relaxed quintet that is given, in electronic energy. The methods disagree on the spin of Fe(CO): the triplet is lower in ωB97M-V, by up to 0.18 eV. The relaxed Fe(CO) is taken as the quintet in every method.", "ωB97M-V": 6.32, "PBE0-D3(BJ)": 6.69, "r²SCAN-D4": 6.99, "B2GP-PLYP-D3(BJ)": 6.58, "CCSD(T)": 6.65}, {"member": "Fe(CO)(NO)", "note": "In ωB97M-V, Fe(CO)(NO)⁺ at the neutral's structure is a mixture of spins (⟨S²⟩ is 2.89, against 2.00 for a pure triplet), and no energy is corrected for that. In B2GP-PLYP-D3(BJ), Fe(CO)(NO)⁺ at the neutral's structure slid away from the electronic state that it started in. Its own record has more doubts.", "ωB97M-V": 7.54, "PBE0-D3(BJ)": 7.61, "r²SCAN-D4": 7.75, "B2GP-PLYP-D3(BJ)": 7.47, "CCSD(T)": 7.48}, {"member": "Fe(CO)(NO)2", "note": "ωB97M-V is 0.43 eV from CCSD(T) for this value, so the main value is unsure. In ωB97M-V, Fe(CO)(NO)2⁺ at the neutral's structure is a mixture of spins (⟨S²⟩ is 2.19, against 0.75 for a pure doublet), and no energy is corrected for that. Its own record has more doubts.", "ωB97M-V": 8.19, "PBE0-D3(BJ)": 8.17, "r²SCAN-D4": 8.03, "B2GP-PLYP-D3(BJ)": 7.75, "CCSD(T)": 7.76}], "agreement": {"margin": 0.05, "all methods": {"on_each_member's_sign": {"agree": 3, "disagree": 0}, "on_each_pair's_order": {"agree": 3, "disagree": 0}}, "PBE0-D3(BJ) against ωB97M-V": {"on_each_member's_sign": {"agree": 3, "disagree": 0}, "on_each_pair's_order": {"agree": 3, "disagree": 0}, "mean_difference": 0.14, "mean_absolute_difference_as_percent_of_the_mean_size": 2.1, "mean_absolute_difference_in_changes_between_members_as_percent_of_their_mean_size": 20.9}, "r²SCAN-D4 against ωB97M-V": {"on_each_member's_sign": {"agree": 3, "disagree": 0}, "on_each_pair's_order": {"agree": 3, "disagree": 0}, "mean_difference": 0.24, "mean_absolute_difference_as_percent_of_the_mean_size": 4.7, "mean_absolute_difference_in_changes_between_members_as_percent_of_their_mean_size": 44.4}, "B2GP-PLYP-D3(BJ) against ωB97M-V": {"on_each_member's_sign": {"agree": 3, "disagree": 0}, "on_each_pair's_order": {"agree": 3, "disagree": 0}, "mean_difference": -0.0833, "mean_absolute_difference_as_percent_of_the_mean_size": 3.5, "mean_absolute_difference_in_changes_between_members_as_percent_of_their_mean_size": 37.4}, "CCSD(T) against ωB97M-V": {"on_each_member's_sign": {"agree": 3, "disagree": 0}, "on_each_pair's_order": {"agree": 3, "disagree": 0}, "mean_difference": -0.0533, "mean_absolute_difference_as_percent_of_the_mean_size": 3.7, "mean_absolute_difference_in_changes_between_members_as_percent_of_their_mean_size": 40.6}}}, {"quantity": "the adiabatic ionisation energy, in eV", "methods_and_checks": ["Single points in PySCF, in a triple-zeta basis with diffuse functions (quadruple zeta for CCSD(T)), on ωB97X-D3(BJ) structures, with a shared spin–orbit shift and, unless the value is vertical, zero-point energy. A member may never have been made. Each ion has the lowest form that any start reached. Other isomers weren't searched for, and may lie lower. The check that follows covers only the members that are marked as within it. On 23 measured adiabatic ionisation energies of transition metals' compounds (small oxides, carbonyls, Cp compounds and three monofluorides), ωB97M-V is off by a mean of 0.22 eV (2.9%), which passes the limit of 5% that was set beforehand, as do its trends."], "members": [{"member": "Fe(CO)", "note": "It's within the check. The methods disagree on the spin of Fe(CO): in CCSD(T) the triplet, at the anion's structure, is 0.06 eV below the relaxed quintet that is given, in electronic energy. The methods disagree on the spin of Fe(CO): the triplet is lower in ωB97M-V, by up to 0.18 eV. The relaxed Fe(CO) is taken as the quintet in every method. ωB97M-V is 0.40 eV from CCSD(T) for this value, so the main value is unsure.", "ωB97M-V": 6.3, "PBE0-D3(BJ)": 6.71, "r²SCAN-D4": 7.06, "B2GP-PLYP-D3(BJ)": 6.6, "CCSD(T)": 6.7}, {"member": "Fe(CO)(NO)", "note": "The methods disagree on the spin of Fe(CO)(NO)⁺: the quintet is lower in B2GP-PLYP-D3(BJ), by up to 0.29 eV. The relaxed Fe(CO)(NO)⁺ is taken as the triplet in every method. In ωB97M-V, Fe(CO)(NO) is a mixture of spins (⟨S²⟩ is 2.26, against 0.75 for a pure doublet), and no energy is corrected for that. Its own record has more doubts.", "ωB97M-V": 7.12, "PBE0-D3(BJ)": 7.27, "r²SCAN-D4": 7.57, "B2GP-PLYP-D3(BJ)": 7.09, "CCSD(T)": 7.2}, {"member": "Fe(CO)(NO)2", "note": "In ωB97M-V, Fe(CO)(NO)2 is a mixture of spins (⟨S²⟩ is 2.51, against 0.00 for a pure singlet), and no energy is corrected for that. In ωB97M-V, Fe(CO)(NO)2⁺ is a mixture of spins (⟨S²⟩ is 2.44, against 0.75 for a pure doublet), and no energy is corrected for that.", "ωB97M-V": 7.73, "PBE0-D3(BJ)": 7.77, "r²SCAN-D4": 7.79, "B2GP-PLYP-D3(BJ)": 7.56, "CCSD(T)": 7.44}], "agreement": {"margin": 0.05, "all methods": {"on_each_member's_sign": {"agree": 3, "disagree": 0}, "on_each_pair's_order": {"agree": 3, "disagree": 0}}, "PBE0-D3(BJ) against ωB97M-V": {"on_each_member's_sign": {"agree": 3, "disagree": 0}, "on_each_pair's_order": {"agree": 3, "disagree": 0}, "mean_difference": 0.2, "mean_absolute_difference_as_percent_of_the_mean_size": 2.8, "mean_absolute_difference_in_changes_between_members_as_percent_of_their_mean_size": 25.9}, "r²SCAN-D4 against ωB97M-V": {"on_each_member's_sign": {"agree": 3, "disagree": 0}, "on_each_pair's_order": {"agree": 3, "disagree": 0}, "mean_difference": 0.423, "mean_absolute_difference_as_percent_of_the_mean_size": 6.0, "mean_absolute_difference_in_changes_between_members_as_percent_of_their_mean_size": 49.0}, "B2GP-PLYP-D3(BJ) against ωB97M-V": {"on_each_member's_sign": {"agree": 3, "disagree": 0}, "on_each_pair's_order": {"agree": 3, "disagree": 0}, "mean_difference": 0.0333, "mean_absolute_difference_as_percent_of_the_mean_size": 2.4, "mean_absolute_difference_in_changes_between_members_as_percent_of_their_mean_size": 32.9}, "CCSD(T) against ωB97M-V": {"on_each_member's_sign": {"agree": 3, "disagree": 0}, "on_each_pair's_order": {"agree": 3, "disagree": 0}, "mean_difference": 0.0633, "mean_absolute_difference_as_percent_of_the_mean_size": 3.6, "mean_absolute_difference_in_changes_between_members_as_percent_of_their_mean_size": 48.3}}}, {"quantity": "the adiabatic electron affinity, in eV", "methods_and_checks": ["Single points in PySCF, in a triple-zeta basis with diffuse functions (quadruple zeta for CCSD(T)), on ωB97X-D3(BJ) structures, with a shared spin–orbit shift and, unless the value is vertical, zero-point energy. A member may never have been made. Each ion has the lowest form that any start reached. Other isomers weren't searched for, and may lie lower. The check that follows covers only the members that are marked as within it. On 36 measured adiabatic electron affinities of transition metals' compounds (mostly oxides and carbonyls, with only two halides), ωB97M-V is off by a mean of 0.20 eV (9.8%), which passes the limit of 12% that was set beforehand, as do its trends."], "members": [{"member": "Fe(CO)", "note": "The methods disagree on the spin of Fe(CO): in CCSD(T) the triplet, at the anion's structure, is 0.06 eV below the relaxed quintet that is given, in electronic energy. The methods disagree on the spin of Fe(CO): the triplet is lower in ωB97M-V, by up to 0.18 eV. The relaxed Fe(CO) is taken as the quintet in every method. In ωB97M-V the neutral is 0.14 eV lower at the anion's structure than at its own, so it has a lower form. Its own record has more doubts.", "ωB97M-V": 0.97, "PBE0-D3(BJ)": 0.84, "r²SCAN-D4": 0.89, "B2GP-PLYP-D3(BJ)": 0.72, "CCSD(T)": 1.2}, {"member": "Fe(CO)(NO)", "note": "In ωB97M-V, Fe(CO)(NO) is a mixture of spins (⟨S²⟩ is 2.26, against 0.75 for a pure doublet), and no energy is corrected for that. In ωB97M-V, Fe(CO)(NO)⁻ is a mixture of spins (⟨S²⟩ is 2.52, against 0.00 for a pure singlet), and no energy is corrected for that.", "ωB97M-V": 1.23, "PBE0-D3(BJ)": 1.23, "r²SCAN-D4": 1.05, "B2GP-PLYP-D3(BJ)": 1.56, "CCSD(T)": 1.32}, {"member": "Fe(CO)(NO)2", "note": "In ωB97M-V, Fe(CO)(NO)2 is a mixture of spins (⟨S²⟩ is 2.51, against 0.00 for a pure singlet), and no energy is corrected for that. In ωB97M-V, Fe(CO)(NO)2⁻ is a mixture of spins (⟨S²⟩ is 2.64, against 0.75 for a pure doublet), and no energy is corrected for that.", "ωB97M-V": 1.44, "PBE0-D3(BJ)": 1.5, "r²SCAN-D4": 1.76, "B2GP-PLYP-D3(BJ)": 1.24, "CCSD(T)": 1.66}], "agreement": {"margin": 0.05, "all methods": {"on_each_member's_sign": {"agree": 3, "disagree": 0}, "on_each_pair's_order": {"agree": 2, "disagree": 1}}, "PBE0-D3(BJ) against ωB97M-V": {"on_each_member's_sign": {"agree": 3, "disagree": 0}, "on_each_pair's_order": {"agree": 3, "disagree": 0}, "mean_difference": -0.0233, "mean_absolute_difference_as_percent_of_the_mean_size": 5.2, "mean_absolute_difference_in_changes_between_members_as_percent_of_their_mean_size": 40.4}, "r²SCAN-D4 against ωB97M-V": {"on_each_member's_sign": {"agree": 3, "disagree": 0}, "on_each_pair's_order": {"agree": 3, "disagree": 0}, "mean_difference": 0.02, "mean_absolute_difference_as_percent_of_the_mean_size": 15.9, "mean_absolute_difference_in_changes_between_members_as_percent_of_their_mean_size": 106.4}, "B2GP-PLYP-D3(BJ) against ωB97M-V": {"on_each_member's_sign": {"agree": 3, "disagree": 0}, "on_each_pair's_order": {"agree": 2, "disagree": 1}, "mean_difference": -0.04, "mean_absolute_difference_as_percent_of_the_mean_size": 21.4, "mean_absolute_difference_in_changes_between_members_as_percent_of_their_mean_size": 123.4}, "CCSD(T) against ωB97M-V": {"on_each_member's_sign": {"agree": 3, "disagree": 0}, "on_each_pair's_order": {"agree": 3, "disagree": 0}, "mean_difference": 0.18, "mean_absolute_difference_as_percent_of_the_mean_size": 14.8, "mean_absolute_difference_in_changes_between_members_as_percent_of_their_mean_size": 29.8}}}, {"quantity": "the peak of the total cross section for ionisation by electrons, in Å²", "methods_and_checks": ["The binary-encounter-Bethe (BEB) model, on PySCF's Hartree–Fock orbitals with its threshold moved to DFT's ionisation energy, or on G₀W₀'s levels from ωB97X-D3(BJ). Both have core potentials beyond Ne. On 1 measured peak cross section of a transition metal's compound, BEB on Hartree–Fock's levels is off by 0.30 Å² (2.0%), but that is too few to judge."], "members": [{"member": "Fe(CO)", "note": "The methods disagree on the spin of Fe(CO): in CCSD(T) the triplet, at the anion's structure, is 0.06 eV below the relaxed quintet that is given, in electronic energy. The methods disagree on the spin of Fe(CO): the triplet is lower in ωB97M-V, by up to 0.18 eV. The relaxed Fe(CO) is taken as the quintet in every method.", "BEB on Hartree–Fock's levels": 6.71, "BEB on G₀W₀'s levels": 7.75}, {"member": "Fe(CO)(NO)", "note": "In ωB97M-V, Fe(CO)(NO) is a mixture of spins (⟨S²⟩ is 2.26, against 0.75 for a pure doublet), and no energy is corrected for that.", "BEB on Hartree–Fock's levels": 8.51, "BEB on G₀W₀'s levels": 10.7}, {"member": "Fe(CO)(NO)2", "note": "In ωB97M-V, Fe(CO)(NO)2 is a mixture of spins (⟨S²⟩ is 2.51, against 0.00 for a pure singlet), and no energy is corrected for that.", "BEB on Hartree–Fock's levels": 10.5, "BEB on G₀W₀'s levels": 13.3}], "agreement": {"BEB on G₀W₀'s levels against BEB on Hartree–Fock's levels": {"on_each_member's_sign": {"agree": 3, "disagree": 0}, "on_each_pair's_order": {"agree": 3, "disagree": 0}, "mean_difference": 2.01, "mean_absolute_difference_as_percent_of_the_mean_size": 23.4, "mean_absolute_difference_in_changes_between_members_as_percent_of_their_mean_size": 46.4}}}, {"quantity": "the mean static electronic polarisability, in Å³", "methods_and_checks": ["ωB97M-V without its VV10 term, in PySCF, with all electrons in x2c-TZVPPall and diffuse functions. The polarisability is the electronic part alone, from the dipole in small static fields. The check that follows covers only the members that are marked as within it. On 16 measured polarisabilities (of hydrides, halides, three metallocenes and OsO4), ωB97M-V is off by a mean of 0.31 Å³ (3.6%), which passes the limit of 6% that was set beforehand, as do its trends."], "members": [{"member": "Fe(CO)", "note": "The methods disagree on the spin of Fe(CO): in CCSD(T) the triplet, at the anion's structure, is 0.06 eV below the relaxed quintet that is given, in electronic energy. The methods disagree on the spin of Fe(CO): the triplet is lower in ωB97M-V, by up to 0.18 eV. The relaxed Fe(CO) is taken as the quintet in every method.", "ωB97M-V": 11.9}, {"member": "Fe(CO)(NO)", "note": "In ωB97M-V, Fe(CO)(NO) is a mixture of spins (⟨S²⟩ is 2.26, against 0.75 for a pure doublet), and no energy is corrected for that.", "ωB97M-V": 10.3}, {"member": "Fe(CO)(NO)2", "note": "In ωB97M-V, Fe(CO)(NO)2 is a mixture of spins (⟨S²⟩ is 2.51, against 0.00 for a pure singlet), and no energy is corrected for that.", "ωB97M-V": 12.4}]}]}